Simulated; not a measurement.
{"formula": "C13H9N3O6S4", "space_group": "P-1", "property": "Bader charges", "method": {"name": "r²SCAN+rVV10, with Bader's analysis of the density", "program": "our DFT code", "known_error": "In our tests on over 100 crystals, our DFT code's and VASP's mean charges of an element differed by 0.01 e in the median, and by about 0.3 e at most, in perchlorates, where our DFT code's match a calculation with all the electrons."}, "notes": ["Sites are numbered by element in the order of the structure's list, and are given only where an element's atoms differ by 0.05 e or more.", "A Bader charge is not an oxidation state: in a salt it's usually smaller, and in an alloy it also counts how the atoms share the space.", "Our own script averages the atoms' charges, and gives any maximum of the density on a bond between two like atoms of a non-metal or metalloid to those atoms."], "caution": "The crystal's structure or ground state is in some doubt; see the notes after the results.", "structure": {"cell": {"a": 7.872, "b": 9.564, "c": 11.382, "alpha": 88.64, "beta": 73.67, "gamma": 76.46}, "sites": [["C", "2i", 0.0309, 0.1795, 0.1499], ["C", "2i", 0.0559, 0.3497, 0.2945], ["C", "2i", 0.056, 0.975, 0.4434], ["C", "2i", 0.0813, 0.4761, 0.9565], ["C", "2i", 0.1291, 0.2619, 0.1884], ["C", "2i", 0.1192, 0.6522, 0.6363], ["C", "2i", 0.1451, 0.8165, 0.7777], ["C", "2i", 0.1916, 0.8595, 0.2254], ["C", "2i", 0.2288, 0.7334, 0.6671], ["C", "2i", 0.3314, 0.3575, 0.7643], ["C", "2i", 0.3154, 0.9263, 0.2419], ["C", "2i", 0.4051, 0.446, 0.8129], ["C", "2i", 0.4226, 0.7205, 0.5952], ["H", "2i", 0.0893, 0.1138, 0.0658], ["H", "2i", 0.1327, 0.4149, 0.3239], ["H", "2i", 0.2048, 0.8026, 0.141], ["H", "2i", 0.4007, 0.2887, 0.6827], ["H", "2i", 0.4416, 0.9295, 0.1739], ["H", "2i", 0.4357, 0.814, 0.5391], ["H", "2i", 0.4734, 0.6245, 0.535], ["H", "2i", 0.5086, 0.7167, 0.6558], ["H", "2i", 0.4579, 0.5402, 0.2244], ["O", "2i", 0.1609, 0.4367, 0.5344], ["O", "2i", 0.1964, 0.927, 0.9372], ["O", "2i", 0.2685, 0.6056, 0.4302], ["O", "2i", 0.3658, 0.9462, 0.7539], ["O", "2i", 0.3776, 0.1793, 0.0221], ["O", "2i", 0.4004, 0.3277, 0.1553], ["N", "2i", 0.1894, 0.5579, 0.5258], ["N", "2i", 0.2435, 0.902, 0.8261], ["N", "2i", 0.3153, 0.2549, 0.1169], ["S", "2i", -0.0022, 0.8673, 0.3461], ["S", "2i", 0.1107, 0.3489, 0.8407], ["S", "2i", 0.2728, 0.5434, 0.947], ["S", "2i", 0.2699, 0.0138, 0.3829]], "relaxed_in": "r²SCAN+rVV10", "starting_structure": "a measured one from the Crystallography Open Database"}, "values": {"mean_charges_e": {"C": -0.03, "H": 0.13, "O": -0.49, "N": 0.36, "S": 0.27}, "charges_of_unlike_sites_e": {"C1": 0.05, "C2": 0.05, "C3": -0.3, "C4": -0.32, "C5": 0.28, "C6": 0.25, "C7": 0.26, "C8": -0.19, "C9": 0.07, "C10": -0.18, "C11": -0.19, "C12": -0.18, "C13": 0.01, "H1": 0.19, "H2": 0.16, "H3": 0.14, "H4": 0.13, "H5": 0.18, "H6": 0.07, "H7": 0.03, "H8": 0.08, "H9": 0.17}, "mean_basin_volumes_Å3": {"C": 9.9, "H": 5.7, "O": 16.0, "N": 6.9, "S": 24.5}}, "ground_state": {"method": "r²SCAN+rVV10", "program": "our DFT code", "energy_above_hull_meV_per_atom": 541, "magnetic_order": "none"}, "notes_on_the_results": {"notes": ["The remaining notes are on the crystal's structure and ground state.", "Its cell's a ends 6% shorter than in the measured structure from which it began. The calculation leaves out thermal and zero-point expansion.", "In r²SCAN+rVV10, a gap as narrow as this crystal's is often half the real one, or less."]}, "run_times": {"this_property": ["Our DFT code, r²SCAN+rVV10 single point with Bader charges (70 atoms, 60 k-points): 93 s on 16 vCPUs (Intel Xeon)."]}}